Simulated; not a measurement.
{"series": "XPS lines: A vacancy of O (3-fold in the interior), in a stack of monoclinic HfO₂(010) between TiN(001) electrodes with 7.5 more O per nm², by its depth", "what_changes": "its depth. The atom with the hole differs too, as each member says", "about": "These values are gathered from the members' own records, and the series may have further members that aren't given here. A pair of members is compared in the methods that have both. The methods disagree on it if two put it in opposite orders, each by more than any stated margin, and it's otherwise too close to tell if one is within that margin. Signs are counted likewise. A percentage is null where the mean size is within the margin. Agreement between methods doesn't show that they're right.", "quantities": [{"quantity": "the change that the defect makes in an atom's Hf 4f binding energy, in eV", "methods_and_checks": ["XPS binding energies by ΔSCF in VASP 6.6.1, with plane waves to 420 eV and PAW potentials, in the meta-GGA r²SCAN, the meta-GGA LAK and the GGA PBEsol, each self-consistent. A binding energy is the total energy with one core electron taken from one atom, less the ground state's, with the atoms held. The valence electrons relax about the hole. The hole is spherical and has no spin, and the other core electrons are frozen, so there are no multiplets, spin–orbit splittings, satellites or widths. The structures were relaxed beforehand in our DFT code's r²SCAN. The runs have the one k-point (¼, ¼, 0), 0.2 eV of Gaussian smearing and no spin. The electron goes to the Fermi level, so the cell stays neutral. The hole's periodic images are removed by this study's own model of a Gaussian charge between grounded plates, with the oxide's calculated optical permittivity. The metal's electrons screen the hole, partly on its own atom, whose gain is counted in the bands within about 1 eV of the Fermi level. Holes are made only in the metal and within about 5.5 Å of it, since in so small a cell a further one and its images can pull the oxide's conduction band down to the Fermi level. The defect has the lowest form that a search found near its site, from starts that were built by rule or proposed by learned potentials. It's named as it was built, and its bonds show what it became. Only a few of the added and near atoms have a hole. Most near ones were picked for a bond to an added atom or for the largest change of their potential in our DFT code, so they aren't typical. The Fermi level sets its charge. Its own images are removed by that model too, with the static permittivity and a charge that is fitted to the far atoms' levels. Each binding energy is calculated as a difference from the same line in a gas. A shift uses no measured value. Against measurements, this study's HSE06 values (r²SCAN's at metals) were off on average by 0.32 eV (28.4%) in 55 shifts of atoms at interfaces or defects (with the right sign in 50 of the 51 of 0.3 eV or more), 0.33 eV (12.1%) in 16 shifts between layers (with the right sign in 16 of the 16 of 0.3 eV or more) and 0.42 eV (42% of a typical shift of 1 eV) in 38 lines counted from another element's or from a metal's Fermi level. Our marks are 25% with nine right signs in ten for each of the first two groups, and 0.5 eV for the third. By those, the first misses. Without GeO₂'s values, whose miss led us to change Ge's PAW file, the first group was 0.29 eV (26.6%) off, and the first misses. 49 more measured values have no calculated one. A measured peak's assignment to a bonding is itself often inferred, and some were measured on another shell, as Ga's and Ge's 3d. As a test of the frozen core, HSE06's shifts between gas molecules were set against all-electron ΔSCF in PySCF: Hf 4f was, on average over 3 shifts, 0.29 eV (21%) too large. Each value is one atom's, in one small model, and atoms of one bonding differ by a few tenths of an eV in a glass. The core is frozen but for the hole."], "members": [{"member": "a vacancy of O (built at O289), 1.6 Å into the monoclinic HfO₂(010) from the electrode's outer plane at interface 1: Hf132, 2.1 Å from the defect's centre, with bonds to five O", "note": "In r²SCAN, LAK and PBEsol the hole on Hf132 with the defect takes much of an electron from the metal, so its line is a well-screened state's, up to about 1 eV under the poorly screened one.", "r²SCAN": 0.27, "LAK": 0.21, "PBEsol": 0.3}, {"member": "a vacancy of O (built at O139), 4.1 Å into the monoclinic HfO₂(010) from the electrode's outer plane at interface 1: Hf131, 2.0 Å from the defect's centre, with bonds to six O", "note": "With the defect, the defect has rebonded, and left the site at which it was built; O291 lies 2.7 Å from its own site in the clean stack; O291 has moved onto the site of O139; 6 bonds beyond the defect's own atoms have formed or broken, so the changes include a rearrangement of the stack. ", "r²SCAN": 0.24, "LAK": 0.23, "PBEsol": 0.23}, {"member": "a vacancy of O (built at O139), 4.1 Å into the monoclinic HfO₂(010) from the electrode's outer plane at interface 1: Hf135, 2.0 Å from the defect's centre, with bonds to six O", "note": "With the defect, the defect has rebonded, and left the site at which it was built; O291 lies 2.7 Å from its own site in the clean stack; O291 has moved onto the site of O139; 6 bonds beyond the defect's own atoms have formed or broken, so the changes include a rearrangement of the stack. ", "r²SCAN": 0.32, "LAK": 0.31, "PBEsol": 0.31}, {"member": "a vacancy of O (built at O285), 2.1 Å into the monoclinic HfO₂(010) from the electrode's outer plane at interface 2: Hf273, 2.1 Å from the defect's centre, with bonds to seven O", "note": "With the defect, 5 bonds beyond the defect's own atoms have formed or broken, so the changes include a rearrangement of the stack.", "r²SCAN": 0.13, "LAK": 0.12, "PBEsol": 0.12}], "agreement": {"margin": 0.1, "all methods": {"on_each_member's_sign": {"agree": 4, "disagree": 0}, "on_each_pair's_order": {"agree": 2, "disagree": 0, "too_close_to_tell": 4}}, "LAK against r²SCAN": {"on_each_member's_sign": {"agree": 4, "disagree": 0}, "on_each_pair's_order": {"agree": 2, "disagree": 0, "too_close_to_tell": 4}, "mean_difference": -0.0225, "mean_absolute_difference_as_percent_of_the_mean_size": 9.4, "mean_absolute_difference_in_changes_between_members_as_percent_of_their_mean_size": 25.0}, "PBEsol against r²SCAN": {"on_each_member's_sign": {"agree": 4, "disagree": 0}, "on_each_pair's_order": {"agree": 3, "disagree": 0, "too_close_to_tell": 3}, "mean_difference": 0.0, "mean_absolute_difference_as_percent_of_the_mean_size": 6.2, "mean_absolute_difference_in_changes_between_members_as_percent_of_their_mean_size": 20.0}}}, {"quantity": "the change that the defect makes in an atom's O 1s binding energy, in eV", "methods_and_checks": ["XPS binding energies by ΔSCF in VASP 6.6.1, with plane waves to 420 eV and PAW potentials, in the meta-GGA r²SCAN, the meta-GGA LAK and the GGA PBEsol, each self-consistent. A binding energy is the total energy with one core electron taken from one atom, less the ground state's, with the atoms held. The valence electrons relax about the hole. The hole is spherical and has no spin, and the other core electrons are frozen, so there are no multiplets, spin–orbit splittings, satellites or widths. The structures were relaxed beforehand in our DFT code's r²SCAN. The runs have the one k-point (¼, ¼, 0), 0.2 eV of Gaussian smearing and no spin. The electron goes to the Fermi level, so the cell stays neutral. The hole's periodic images are removed by this study's own model of a Gaussian charge between grounded plates, with the oxide's calculated optical permittivity. The metal's electrons screen the hole, partly on its own atom, whose gain is counted in the bands within about 1 eV of the Fermi level. Holes are made only in the metal and within about 5.5 Å of it, since in so small a cell a further one and its images can pull the oxide's conduction band down to the Fermi level. The defect has the lowest form that a search found near its site, from starts that were built by rule or proposed by learned potentials. It's named as it was built, and its bonds show what it became. Only a few of the added and near atoms have a hole. Most near ones were picked for a bond to an added atom or for the largest change of their potential in our DFT code, so they aren't typical. The Fermi level sets its charge. Its own images are removed by that model too, with the static permittivity and a charge that is fitted to the far atoms' levels. Each binding energy is calculated as a difference from the same line in a gas, and put on an absolute scale by the measured O 1s at 539.9 eV in H₂O (as given in Huang, J. Chem. Theory Comput., 20, 7990, 2024). A shift uses no measured value. Against measurements, this study's HSE06 values (r²SCAN's at metals) were off on average by 0.32 eV (28.4%) in 55 shifts of atoms at interfaces or defects (with the right sign in 50 of the 51 of 0.3 eV or more), 0.33 eV (12.1%) in 16 shifts between layers (with the right sign in 16 of the 16 of 0.3 eV or more) and 0.42 eV (42% of a typical shift of 1 eV) in 38 lines counted from another element's or from a metal's Fermi level. Our marks are 25% with nine right signs in ten for each of the first two groups, and 0.5 eV for the third. By those, the first misses. Without GeO₂'s values, whose miss led us to change Ge's PAW file, the first group was 0.29 eV (26.6%) off, and the first misses. 49 more measured values have no calculated one. A measured peak's assignment to a bonding is itself often inferred, and some were measured on another shell, as Ga's and Ge's 3d. Of the shifts in the first two groups, O's 12 were 0.50 eV (32.1%) off. As a test of the frozen core, HSE06's shifts between gas molecules were set against all-electron ΔSCF in PySCF: O 1s was, on average over 15 shifts, 0.02 eV (1%) off. Each value is one atom's, in one small model, and atoms of one bonding differ by a few tenths of an eV in a glass. The core is frozen but for the hole."], "members": [{"member": "a vacancy of O (built at O289), 1.6 Å into the monoclinic HfO₂(010) from the electrode's outer plane at interface 1: O140, 2.2 Å from the defect's centre, with bonds to three Hf", "r²SCAN": 0.49, "LAK": 0.51, "PBEsol": 0.43}, {"member": "a vacancy of O (built at O139), 4.1 Å into the monoclinic HfO₂(010) from the electrode's outer plane at interface 1: O127, 2.4 Å from the defect's centre, with bonds to two Hf and one Ti", "note": "With the defect, the defect has rebonded, and left the site at which it was built; O291 lies 2.7 Å from its own site in the clean stack; O291 has moved onto the site of O139; 6 bonds beyond the defect's own atoms have formed or broken, so the changes include a rearrangement of the stack. ", "r²SCAN": 0.64, "LAK": 0.69, "PBEsol": 0.56}, {"member": "a vacancy of O (built at O139), 4.1 Å into the monoclinic HfO₂(010) from the electrode's outer plane at interface 1: O291, 0.2 Å from the defect's centre, with bonds to three Hf", "note": "With the defect, the defect has rebonded, and left the site at which it was built; O291 lies 2.7 Å from its own site in the clean stack; O291 has moved onto the site of O139; 6 bonds beyond the defect's own atoms have formed or broken, so the changes include a rearrangement of the stack. ", "r²SCAN": 0.83, "LAK": 0.87, "PBEsol": 0.75}, {"member": "a vacancy of O (built at O269), 4.4 Å into the monoclinic HfO₂(010) from the electrode's outer plane at interface 2: O263, 2.0 Å from the defect's centre, with bonds to four Hf", "r²SCAN": 0.74, "LAK": 0.77, "PBEsol": 0.65}, {"member": "a vacancy of O (built at O285), 2.1 Å into the monoclinic HfO₂(010) from the electrode's outer plane at interface 2: O284, 4.6 Å from the defect's centre, with bonds to two Hf and two Ti", "note": "With the defect, 5 bonds beyond the defect's own atoms have formed or broken, so the changes include a rearrangement of the stack.", "r²SCAN": 0.21, "LAK": 0.21, "PBEsol": 0.2}, {"member": "a vacancy of O (built at O285), 2.1 Å into the monoclinic HfO₂(010) from the electrode's outer plane at interface 2: O304, 1.6 Å from the defect's centre, with bonds to two Hf and one Ti", "note": "With the defect, 5 bonds beyond the defect's own atoms have formed or broken, so the changes include a rearrangement of the stack.", "r²SCAN": 0.36, "LAK": 0.43, "PBEsol": 0.26}], "agreement": {"margin": 0.1, "all methods": {"on_each_member's_sign": {"agree": 6, "disagree": 0}, "on_each_pair's_order": {"agree": 11, "disagree": 0, "too_close_to_tell": 4}}, "LAK against r²SCAN": {"on_each_member's_sign": {"agree": 6, "disagree": 0}, "on_each_pair's_order": {"agree": 12, "disagree": 0, "too_close_to_tell": 3}, "mean_difference": 0.035, "mean_absolute_difference_as_percent_of_the_mean_size": 6.4, "mean_absolute_difference_in_changes_between_members_as_percent_of_their_mean_size": 10.3}, "PBEsol against r²SCAN": {"on_each_member's_sign": {"agree": 6, "disagree": 0}, "on_each_pair's_order": {"agree": 12, "disagree": 0, "too_close_to_tell": 3}, "mean_difference": -0.07, "mean_absolute_difference_as_percent_of_the_mean_size": 12.8, "mean_absolute_difference_in_changes_between_members_as_percent_of_their_mean_size": 12.3}}}, {"quantity": "the change that the defect makes in an atom's Ti 2p binding energy, in eV", "methods_and_checks": ["XPS binding energies by ΔSCF in VASP 6.6.1, with plane waves to 420 eV and PAW potentials, in the meta-GGA r²SCAN, the meta-GGA LAK and the GGA PBEsol, each self-consistent. A binding energy is the total energy with one core electron taken from one atom, less the ground state's, with the atoms held. The valence electrons relax about the hole. The hole is spherical and has no spin, and the other core electrons are frozen, so there are no multiplets, spin–orbit splittings, satellites or widths. The structures were relaxed beforehand in our DFT code's r²SCAN. The runs have the one k-point (¼, ¼, 0), 0.2 eV of Gaussian smearing and no spin. The electron goes to the Fermi level, so the cell stays neutral. The hole's periodic images are removed by this study's own model of a Gaussian charge between grounded plates, with the oxide's calculated optical permittivity. The metal's electrons screen the hole, partly on its own atom, whose gain is counted in the bands within about 1 eV of the Fermi level. Holes are made only in the metal and within about 5.5 Å of it, since in so small a cell a further one and its images can pull the oxide's conduction band down to the Fermi level. The defect has the lowest form that a search found near its site, from starts that were built by rule or proposed by learned potentials. It's named as it was built, and its bonds show what it became. Only a few of the added and near atoms have a hole. Most near ones were picked for a bond to an added atom or for the largest change of their potential in our DFT code, so they aren't typical. The Fermi level sets its charge. Its own images are removed by that model too, with the static permittivity and a charge that is fitted to the far atoms' levels. Each binding energy is calculated as a difference from the same line in a gas, and put on an absolute scale by the measured Ti 2p₃/₂ at 465.4 eV in TiCl₄ (as given in Kahk, Faraday Discuss., 236, 364, 2022). A shift uses no measured value. Against measurements, this study's HSE06 values (r²SCAN's at metals) were off on average by 0.32 eV (28.4%) in 55 shifts of atoms at interfaces or defects (with the right sign in 50 of the 51 of 0.3 eV or more), 0.33 eV (12.1%) in 16 shifts between layers (with the right sign in 16 of the 16 of 0.3 eV or more) and 0.42 eV (42% of a typical shift of 1 eV) in 38 lines counted from another element's or from a metal's Fermi level. Our marks are 25% with nine right signs in ten for each of the first two groups, and 0.5 eV for the third. By those, the first misses. Without GeO₂'s values, whose miss led us to change Ge's PAW file, the first group was 0.29 eV (26.6%) off, and the first misses. 49 more measured values have no calculated one. A measured peak's assignment to a bonding is itself often inferred, and some were measured on another shell, as Ga's and Ge's 3d. As a test of the frozen core, HSE06's shifts between gas molecules were set against all-electron ΔSCF in PySCF: Ti 2p was, in one shift, 0.29 eV (7%) too large. Each value is one atom's, in one small model, and atoms of one bonding differ by a few tenths of an eV in a glass. The core is frozen but for the hole."], "members": [{"member": "a vacancy of O (built at O289), 1.6 Å into the monoclinic HfO₂(010) from the electrode's outer plane at interface 1: Ti115, 2.1 Å from the defect's centre, with bonds to five N", "r²SCAN": -0.46, "LAK": -0.48, "PBEsol": -0.4}, {"member": "a vacancy of O (built at O285), 2.1 Å into the monoclinic HfO₂(010) from the electrode's outer plane at interface 2: Ti17, 2.4 Å from the defect's centre, with bonds to five N and one O", "note": "With the defect, 5 bonds beyond the defect's own atoms have formed or broken, so the changes include a rearrangement of the stack.", "r²SCAN": -0.08, "LAK": -0.06, "PBEsol": -0.11}], "agreement": {"margin": 0.1, "all methods": {"on_each_member's_sign": {"agree": 1, "disagree": 0, "too_close_to_tell": 1}, "on_each_pair's_order": {"agree": 1, "disagree": 0}}, "LAK against r²SCAN": {"on_each_member's_sign": {"agree": 1, "disagree": 0, "too_close_to_tell": 1}, "on_each_pair's_order": {"agree": 1, "disagree": 0}, "mean_difference": 0.0, "mean_absolute_difference_as_percent_of_the_mean_size": 7.4, "mean_absolute_difference_in_changes_between_members_as_percent_of_their_mean_size": 10.5}, "PBEsol against r²SCAN": {"on_each_member's_sign": {"agree": 1, "disagree": 0, "too_close_to_tell": 1}, "on_each_pair's_order": {"agree": 1, "disagree": 0}, "mean_difference": 0.015, "mean_absolute_difference_as_percent_of_the_mean_size": 16.7, "mean_absolute_difference_in_changes_between_members_as_percent_of_their_mean_size": 23.7}}}]}